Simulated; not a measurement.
{"series": "on Si(100)-(2×1), with one H on each dimer atom: SiL₄ binds at Si–H and loses L as HL", "what_changes": "the ligand L", "about": "These values are gathered from the members' own records, and the series may have further members that aren't given here. A pair of members is compared in the methods that have both. The methods disagree on it if two put it in opposite orders, each by more than any stated margin, and it's otherwise too close to tell if one is within that margin. Signs are counted likewise. A percentage is null where the mean size is within the margin. Agreement between methods doesn't show that they're right.", "quantities": [{"quantity": "the barrier from the lowest earlier minimum on the surface to the saddle, in eV", "methods_and_checks": [{"for": ["Cl"], "about": "Plane-wave PAW DFT on slabs in the DFT code, with no zero-point terms. A learned potential proposed the structures, r²SCAN+rVV10 converged them, and any other method is a single point on those. This sort of step hasn't been checked against measurements. Where 17 of our saddles' energies from the gas were set against experiments, mostly for small molecules on silicon and metals, r²SCAN+rVV10 was off by 0.38 eV on average (70% of their mean size), and too low in 16. On the same structures the error was 0.30 eV (55%) in rev-vdW-DF2, 0.28 eV (51%) in RPBE. RPBE has no dispersion term, so can put a state that dispersion binds, as it does a large adsorbed molecule, far too high. The methods' agreement is therefore also counted without it. A value “on a cluster” is a hybrid's on the slab, corrected to the named method on a cluster that is cut from it, and so isn't independent of that hybrid's."}, {"for": ["OEt"], "about": "Plane-wave PAW DFT on slabs in the DFT code, with no zero-point terms. A learned potential proposed the structures, r²SCAN+rVV10 converged them, and any other method is a single point on those. This sort of step hasn't been checked against measurements. Where 17 of our saddles' energies from the gas were set against experiments, mostly for small molecules on silicon and metals, r²SCAN+rVV10 was off by 0.38 eV on average (70% of their mean size), and too low in 16. On the same structures the error was 0.30 eV (55%) in rev-vdW-DF2, 0.28 eV (51%) in RPBE. RPBE has no dispersion term, so can put a state that dispersion binds, as it does a large adsorbed molecule, far too high. The methods' agreement is therefore also counted without it."}], "members": [{"member": "Cl", "r²SCAN+rVV10": 2.02, "CCSD(T) on a cluster": 2.24, "HSE06-D3(BJ)": 1.98, "rev-vdW-DF2": 1.84, "RPBE": 2.44, "ωB97M-V": 2.19}, {"member": "OEt", "note": "Its own record lists a doubt.", "r²SCAN+rVV10": 2.03, "HSE06-D3(BJ)": 1.91, "rev-vdW-DF2": 1.94, "RPBE": 2.35, "ωB97M-V": 2.13}], "agreement": {"margin": 0.03, "all methods but CCSD(T) on a cluster and RPBE": {"on_each_member's_sign": {"agree": 2, "disagree": 0}, "on_each_pair's_order": {"agree": 0, "disagree": 1}}, "all methods": {"on_each_member's_sign": {"agree": 2, "disagree": 0}, "on_each_pair's_order": {"agree": 0, "disagree": 1}}, "HSE06-D3(BJ) against r²SCAN+rVV10": {"on_each_member's_sign": {"agree": 2, "disagree": 0}, "on_each_pair's_order": {"agree": 0, "disagree": 0, "too_close_to_tell": 1}, "mean_difference": -0.08, "mean_absolute_difference_as_percent_of_the_mean_size": 4.0, "mean_absolute_difference_in_changes_between_members_as_percent_of_their_mean_size": null}, "rev-vdW-DF2 against r²SCAN+rVV10": {"on_each_member's_sign": {"agree": 2, "disagree": 0}, "on_each_pair's_order": {"agree": 0, "disagree": 0, "too_close_to_tell": 1}, "mean_difference": -0.135, "mean_absolute_difference_as_percent_of_the_mean_size": 6.7, "mean_absolute_difference_in_changes_between_members_as_percent_of_their_mean_size": null}, "ωB97M-V against r²SCAN+rVV10": {"on_each_member's_sign": {"agree": 2, "disagree": 0}, "on_each_pair's_order": {"agree": 0, "disagree": 0, "too_close_to_tell": 1}, "mean_difference": 0.135, "mean_absolute_difference_as_percent_of_the_mean_size": 6.7, "mean_absolute_difference_in_changes_between_members_as_percent_of_their_mean_size": null}, "RPBE against r²SCAN+rVV10": {"on_each_member's_sign": {"agree": 2, "disagree": 0}, "on_each_pair's_order": {"agree": 0, "disagree": 0, "too_close_to_tell": 1}, "mean_difference": 0.37, "mean_absolute_difference_as_percent_of_the_mean_size": 18.3, "mean_absolute_difference_in_changes_between_members_as_percent_of_their_mean_size": null}}}, {"quantity": "the largest rise on the whole way from the reactants to the products, any desorption included, in eV", "methods_and_checks": [{"for": ["Cl"], "about": "Plane-wave PAW DFT on slabs in the DFT code, with no zero-point terms. A learned potential proposed the structures, r²SCAN+rVV10 converged them, and any other method is a single point on those. This sort of step hasn't been checked against measurements. Where 17 of our saddles' energies from the gas were set against experiments, mostly for small molecules on silicon and metals, r²SCAN+rVV10 was off by 0.38 eV on average (70% of their mean size), and too low in 16. On the same structures the error was 0.30 eV (55%) in rev-vdW-DF2, 0.28 eV (51%) in RPBE. RPBE has no dispersion term, so can put a state that dispersion binds, as it does a large adsorbed molecule, far too high. The methods' agreement is therefore also counted without it. A value “on a cluster” is a hybrid's on the slab, corrected to the named method on a cluster that is cut from it, and so isn't independent of that hybrid's."}, {"for": ["OEt"], "about": "Plane-wave PAW DFT on slabs in the DFT code, with no zero-point terms. A learned potential proposed the structures, r²SCAN+rVV10 converged them, and any other method is a single point on those. This sort of step hasn't been checked against measurements. Where 17 of our saddles' energies from the gas were set against experiments, mostly for small molecules on silicon and metals, r²SCAN+rVV10 was off by 0.38 eV on average (70% of their mean size), and too low in 16. On the same structures the error was 0.30 eV (55%) in rev-vdW-DF2, 0.28 eV (51%) in RPBE. RPBE has no dispersion term, so can put a state that dispersion binds, as it does a large adsorbed molecule, far too high. The methods' agreement is therefore also counted without it."}], "members": [{"member": "Cl", "r²SCAN+rVV10": 2.02, "CCSD(T) on a cluster": 2.24, "HSE06-D3(BJ)": 1.98, "rev-vdW-DF2": 1.84, "RPBE": 2.71, "ωB97M-V": 2.19}, {"member": "OEt", "note": "Its own record lists a doubt.", "r²SCAN+rVV10": 2.03, "HSE06-D3(BJ)": 1.91, "rev-vdW-DF2": 1.94, "RPBE": 2.73, "ωB97M-V": 2.13}], "agreement": {"margin": 0.03, "all methods but CCSD(T) on a cluster and RPBE": {"on_each_member's_sign": {"agree": 2, "disagree": 0}, "on_each_pair's_order": {"agree": 0, "disagree": 1}}, "all methods": {"on_each_member's_sign": {"agree": 2, "disagree": 0}, "on_each_pair's_order": {"agree": 0, "disagree": 1}}, "HSE06-D3(BJ) against r²SCAN+rVV10": {"on_each_member's_sign": {"agree": 2, "disagree": 0}, "on_each_pair's_order": {"agree": 0, "disagree": 0, "too_close_to_tell": 1}, "mean_difference": -0.08, "mean_absolute_difference_as_percent_of_the_mean_size": 4.0, "mean_absolute_difference_in_changes_between_members_as_percent_of_their_mean_size": null}, "rev-vdW-DF2 against r²SCAN+rVV10": {"on_each_member's_sign": {"agree": 2, "disagree": 0}, "on_each_pair's_order": {"agree": 0, "disagree": 0, "too_close_to_tell": 1}, "mean_difference": -0.135, "mean_absolute_difference_as_percent_of_the_mean_size": 6.7, "mean_absolute_difference_in_changes_between_members_as_percent_of_their_mean_size": null}, "ωB97M-V against r²SCAN+rVV10": {"on_each_member's_sign": {"agree": 2, "disagree": 0}, "on_each_pair's_order": {"agree": 0, "disagree": 0, "too_close_to_tell": 1}, "mean_difference": 0.135, "mean_absolute_difference_as_percent_of_the_mean_size": 6.7, "mean_absolute_difference_in_changes_between_members_as_percent_of_their_mean_size": null}, "RPBE against r²SCAN+rVV10": {"on_each_member's_sign": {"agree": 2, "disagree": 0}, "on_each_pair's_order": {"agree": 0, "disagree": 0, "too_close_to_tell": 1}, "mean_difference": 0.695, "mean_absolute_difference_as_percent_of_the_mean_size": 34.3, "mean_absolute_difference_in_changes_between_members_as_percent_of_their_mean_size": null}}}, {"quantity": "the saddle's energy from the gas, in eV", "methods_and_checks": [{"for": ["Cl"], "about": "Plane-wave PAW DFT on slabs in the DFT code, with no zero-point terms. A learned potential proposed the structures, r²SCAN+rVV10 converged them, and any other method is a single point on those. This sort of step hasn't been checked against measurements. Where 17 of our saddles' energies from the gas were set against experiments, mostly for small molecules on silicon and metals, r²SCAN+rVV10 was off by 0.38 eV on average (70% of their mean size), and too low in 16. On the same structures the error was 0.30 eV (55%) in rev-vdW-DF2, 0.28 eV (51%) in RPBE. RPBE has no dispersion term, so can put a state that dispersion binds, as it does a large adsorbed molecule, far too high. The methods' agreement is therefore also counted without it. A value “on a cluster” is a hybrid's on the slab, corrected to the named method on a cluster that is cut from it, and so isn't independent of that hybrid's."}, {"for": ["OEt"], "about": "Plane-wave PAW DFT on slabs in the DFT code, with no zero-point terms. A learned potential proposed the structures, r²SCAN+rVV10 converged them, and any other method is a single point on those. This sort of step hasn't been checked against measurements. Where 17 of our saddles' energies from the gas were set against experiments, mostly for small molecules on silicon and metals, r²SCAN+rVV10 was off by 0.38 eV on average (70% of their mean size), and too low in 16. On the same structures the error was 0.30 eV (55%) in rev-vdW-DF2, 0.28 eV (51%) in RPBE. RPBE has no dispersion term, so can put a state that dispersion binds, as it does a large adsorbed molecule, far too high. The methods' agreement is therefore also counted without it."}], "members": [{"member": "Cl", "r²SCAN+rVV10": 1.72, "CCSD(T) on a cluster": 1.86, "HSE06-D3(BJ)": 1.53, "rev-vdW-DF2": 1.54, "RPBE": 2.71, "ωB97M-V": 1.8}, {"member": "OEt", "note": "Its own record lists a doubt.", "r²SCAN+rVV10": 1.48, "HSE06-D3(BJ)": 1.2, "rev-vdW-DF2": 1.38, "RPBE": 2.73, "ωB97M-V": 1.45}], "agreement": {"margin": 0.03, "all methods but CCSD(T) on a cluster and RPBE": {"on_each_member's_sign": {"agree": 2, "disagree": 0}, "on_each_pair's_order": {"agree": 1, "disagree": 0}}, "all methods": {"on_each_member's_sign": {"agree": 2, "disagree": 0}, "on_each_pair's_order": {"agree": 0, "disagree": 0, "too_close_to_tell": 1}}, "HSE06-D3(BJ) against r²SCAN+rVV10": {"on_each_member's_sign": {"agree": 2, "disagree": 0}, "on_each_pair's_order": {"agree": 1, "disagree": 0}, "mean_difference": -0.235, "mean_absolute_difference_as_percent_of_the_mean_size": 14.7, "mean_absolute_difference_in_changes_between_members_as_percent_of_their_mean_size": 37.5}, "rev-vdW-DF2 against r²SCAN+rVV10": {"on_each_member's_sign": {"agree": 2, "disagree": 0}, "on_each_pair's_order": {"agree": 1, "disagree": 0}, "mean_difference": -0.14, "mean_absolute_difference_as_percent_of_the_mean_size": 8.8, "mean_absolute_difference_in_changes_between_members_as_percent_of_their_mean_size": 33.3}, "ωB97M-V against r²SCAN+rVV10": {"on_each_member's_sign": {"agree": 2, "disagree": 0}, "on_each_pair's_order": {"agree": 1, "disagree": 0}, "mean_difference": 0.025, "mean_absolute_difference_as_percent_of_the_mean_size": 3.4, "mean_absolute_difference_in_changes_between_members_as_percent_of_their_mean_size": 45.8}, "RPBE against r²SCAN+rVV10": {"on_each_member's_sign": {"agree": 2, "disagree": 0}, "on_each_pair's_order": {"agree": 0, "disagree": 0, "too_close_to_tell": 1}, "mean_difference": 1.12, "mean_absolute_difference_as_percent_of_the_mean_size": 70.0, "mean_absolute_difference_in_changes_between_members_as_percent_of_their_mean_size": 108.3}}}, {"quantity": "the adsorption energy, in eV", "methods_and_checks": [{"for": ["Cl"], "about": "Plane-wave PAW DFT on slabs in the DFT code, with no zero-point terms. A learned potential proposed the structures, r²SCAN+rVV10 converged them, and any other method is a single point on those. This sort of step hasn't been checked against measurements. Where 17 of our saddles' energies from the gas were set against experiments, mostly for small molecules on silicon and metals, r²SCAN+rVV10 was off by 0.38 eV on average (70% of their mean size), and too low in 16. On the same structures the error was 0.30 eV (55%) in rev-vdW-DF2, 0.28 eV (51%) in RPBE. RPBE has no dispersion term, so can put a state that dispersion binds, as it does a large adsorbed molecule, far too high. The methods' agreement is therefore also counted without it. A value “on a cluster” is a hybrid's on the slab, corrected to the named method on a cluster that is cut from it, and so isn't independent of that hybrid's."}, {"for": ["OEt"], "about": "Plane-wave PAW DFT on slabs in the DFT code, with no zero-point terms. A learned potential proposed the structures, r²SCAN+rVV10 converged them, and any other method is a single point on those. This sort of step hasn't been checked against measurements. Where 17 of our saddles' energies from the gas were set against experiments, mostly for small molecules on silicon and metals, r²SCAN+rVV10 was off by 0.38 eV on average (70% of their mean size), and too low in 16. On the same structures the error was 0.30 eV (55%) in rev-vdW-DF2, 0.28 eV (51%) in RPBE. RPBE has no dispersion term, so can put a state that dispersion binds, as it does a large adsorbed molecule, far too high. The methods' agreement is therefore also counted without it."}], "members": [{"member": "Cl", "r²SCAN+rVV10": -0.29, "CCSD(T) on a cluster": -0.38, "HSE06-D3(BJ)": -0.45, "rev-vdW-DF2": -0.3, "RPBE": 0.28, "ωB97M-V": -0.39}, {"member": "OEt", "note": "Its own record lists a doubt.", "r²SCAN+rVV10": -0.56, "HSE06-D3(BJ)": -0.71, "rev-vdW-DF2": -0.56, "RPBE": 0.39, "ωB97M-V": -0.69}], "agreement": {"margin": 0.03, "all methods but CCSD(T) on a cluster and RPBE": {"on_each_member's_sign": {"agree": 2, "disagree": 0}, "on_each_pair's_order": {"agree": 1, "disagree": 0}}, "all methods": {"on_each_member's_sign": {"agree": 0, "disagree": 2}, "on_each_pair's_order": {"agree": 0, "disagree": 1}}, "HSE06-D3(BJ) against r²SCAN+rVV10": {"on_each_member's_sign": {"agree": 2, "disagree": 0}, "on_each_pair's_order": {"agree": 1, "disagree": 0}, "mean_difference": -0.155, "mean_absolute_difference_as_percent_of_the_mean_size": 36.5, "mean_absolute_difference_in_changes_between_members_as_percent_of_their_mean_size": 3.7}, "rev-vdW-DF2 against r²SCAN+rVV10": {"on_each_member's_sign": {"agree": 2, "disagree": 0}, "on_each_pair's_order": {"agree": 1, "disagree": 0}, "mean_difference": -0.005, "mean_absolute_difference_as_percent_of_the_mean_size": 1.2, "mean_absolute_difference_in_changes_between_members_as_percent_of_their_mean_size": 3.7}, "ωB97M-V against r²SCAN+rVV10": {"on_each_member's_sign": {"agree": 2, "disagree": 0}, "on_each_pair's_order": {"agree": 1, "disagree": 0}, "mean_difference": -0.115, "mean_absolute_difference_as_percent_of_the_mean_size": 27.1, "mean_absolute_difference_in_changes_between_members_as_percent_of_their_mean_size": 11.1}, "RPBE against r²SCAN+rVV10": {"on_each_member's_sign": {"agree": 0, "disagree": 2}, "on_each_pair's_order": {"agree": 0, "disagree": 1}, "mean_difference": 0.76, "mean_absolute_difference_as_percent_of_the_mean_size": 178.8, "mean_absolute_difference_in_changes_between_members_as_percent_of_their_mean_size": 140.7}}}, {"quantity": "the reaction energy, in eV", "methods_and_checks": [{"for": ["Cl"], "about": "Plane-wave PAW DFT on slabs in the DFT code, with no zero-point terms. A learned potential proposed the structures, r²SCAN+rVV10 converged them, and any other method is a single point on those. This sort of step hasn't been checked against measurements. Where 17 of our saddles' energies from the gas were set against experiments, mostly for small molecules on silicon and metals, r²SCAN+rVV10 was off by 0.38 eV on average (70% of their mean size), and too low in 16. On the same structures the error was 0.30 eV (55%) in rev-vdW-DF2, 0.28 eV (51%) in RPBE. RPBE has no dispersion term, so can put a state that dispersion binds, as it does a large adsorbed molecule, far too high. The methods' agreement is therefore also counted without it. A value “on a cluster” is a hybrid's on the slab, corrected to the named method on a cluster that is cut from it, and so isn't independent of that hybrid's."}, {"for": ["OEt"], "about": "Plane-wave PAW DFT on slabs in the DFT code, with no zero-point terms. A learned potential proposed the structures, r²SCAN+rVV10 converged them, and any other method is a single point on those. This sort of step hasn't been checked against measurements. Where 17 of our saddles' energies from the gas were set against experiments, mostly for small molecules on silicon and metals, r²SCAN+rVV10 was off by 0.38 eV on average (70% of their mean size), and too low in 16. On the same structures the error was 0.30 eV (55%) in rev-vdW-DF2, 0.28 eV (51%) in RPBE. RPBE has no dispersion term, so can put a state that dispersion binds, as it does a large adsorbed molecule, far too high. The methods' agreement is therefore also counted without it."}], "members": [{"member": "Cl", "r²SCAN+rVV10": 0.47, "CCSD(T) on a cluster": 0.37, "HSE06-D3(BJ)": 0.18, "rev-vdW-DF2": 0.35, "RPBE": 0.82, "ωB97M-V": 0.41}, {"member": "OEt", "note": "Its own record lists a doubt.", "r²SCAN+rVV10": 0.66, "HSE06-D3(BJ)": 0.33, "rev-vdW-DF2": 0.51, "RPBE": 1.18, "ωB97M-V": 0.58}], "agreement": {"margin": 0.03, "all methods but CCSD(T) on a cluster and RPBE": {"on_each_member's_sign": {"agree": 2, "disagree": 0}, "on_each_pair's_order": {"agree": 1, "disagree": 0}}, "all methods": {"on_each_member's_sign": {"agree": 2, "disagree": 0}, "on_each_pair's_order": {"agree": 1, "disagree": 0}}, "HSE06-D3(BJ) against r²SCAN+rVV10": {"on_each_member's_sign": {"agree": 2, "disagree": 0}, "on_each_pair's_order": {"agree": 1, "disagree": 0}, "mean_difference": -0.31, "mean_absolute_difference_as_percent_of_the_mean_size": 54.9, "mean_absolute_difference_in_changes_between_members_as_percent_of_their_mean_size": 21.1}, "rev-vdW-DF2 against r²SCAN+rVV10": {"on_each_member's_sign": {"agree": 2, "disagree": 0}, "on_each_pair's_order": {"agree": 1, "disagree": 0}, "mean_difference": -0.135, "mean_absolute_difference_as_percent_of_the_mean_size": 23.9, "mean_absolute_difference_in_changes_between_members_as_percent_of_their_mean_size": 15.8}, "ωB97M-V against r²SCAN+rVV10": {"on_each_member's_sign": {"agree": 2, "disagree": 0}, "on_each_pair's_order": {"agree": 1, "disagree": 0}, "mean_difference": -0.07, "mean_absolute_difference_as_percent_of_the_mean_size": 12.4, "mean_absolute_difference_in_changes_between_members_as_percent_of_their_mean_size": 10.5}, "RPBE against r²SCAN+rVV10": {"on_each_member's_sign": {"agree": 2, "disagree": 0}, "on_each_pair's_order": {"agree": 1, "disagree": 0}, "mean_difference": 0.435, "mean_absolute_difference_as_percent_of_the_mean_size": 77.0, "mean_absolute_difference_in_changes_between_members_as_percent_of_their_mean_size": 89.5}}}]}